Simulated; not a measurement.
{"formula": "Y2Co15Cu2", "space_group": "R-3m", "property": "orbital make-up of the electronic states", "method": {"name": "r²SCAN, with Löwdin's projections of the states", "program": "our DFT code", "known_error": "In our tests on 61 crystals, our DFT code and VASP agreed within 0.05 eV on a centre and 1 point on a share nine times in ten, but another choice of orbitals often changes a share by 10 to 60% of itself, and typically moves a centre by 0.1 eV, or by 0.3 for an early metal's d and 0.7 for a metal's p."}, "notes": ["Our DFT code projects the states on free atoms' orbitals, made orthogonal by Löwdin's method, and our own script averages over energy, so counts and shares are approximate.", "A shell's centre is the mean energy of the middle 80% of its filled states, over all its element's atoms, and its marks are the means around their 10% and 90% points. Its count includes its share of the bonds, so a formally empty shell has one too.", "Energies are from the Fermi level, and states are counted down to −12 eV, or −17 for Y 4d. A shell may have gaps between its marks, so its centre is a mean and needn't be a level. Weight in a distant band can pull a mark far out, and the centre too.", "Densities of states are of both spins, and are converged to about 5%, except beside narrow peaks and in dips. Those at the Fermi level are averaged over about 0.1 eV, so beside a steep edge they take in its tail.", "The rest of the states lies in shells that aren't named, such as most elements' outer s, or in no orbital, as between the atoms. Most metals' empty p shells aren't projected on, so their neighbours' counts and shares take in part of that weight.", "The d shell of Y is wide enough to take in part of the neighbours' states, so its weight in the filled states and at the Fermi level can be too high.", "The remaining notes are on the crystal's structure and ground state.", "r²SCAN puts the magnetic metals Cr, Fe and Co too low in energy beside many of their compounds, so one that has been made can seem unstable, most of all where that element is among its competing phases.", "r²SCAN can give a metal moments that are too large, or that the real one lacks, and can choose the wrong order."], "structure": {"cell": {"a": 8.349, "c": 12.054}, "sites": [["Y", "6c", 0, 0, 0.3387], ["Co", "9d", 0.5, 0, 0.5], ["Co", "18f", 0.2882, 0, 0], ["Co", "18h", 0.1669, 0.8331, 0.4907], ["Cu", "6c", 0, 0, 0.0983]], "relaxed_in": "r²SCAN", "starting_structure": "a calculated one from the Alexandria database"}, "values": {"filled_shells": {"Y 4d": {"electrons_per_atom": 2.3, "centre_eV": -2.8, "lower_mark_eV": -5.4, "upper_mark_eV": -0.7}, "Co 3d": {"electrons_per_atom": 7.8, "centre_eV": -2.88, "lower_mark_eV": -4.8, "upper_mark_eV": -1.1}, "Cu 3d": {"electrons_per_atom": 9.7, "centre_eV": -3.34, "lower_mark_eV": -4.8, "upper_mark_eV": -1.9}}, "states_at_the_fermi_level_per_eV_per_atom": 0.67, "mean_states_per_eV_per_atom_in_ranges_from_the_fermi_level": {"−1.5 to 0 eV": 0.81, "−0.3 to 0 eV": 0.62, "0 to 0.3 eV": 0.81, "0 to 1.5 eV": 1.07}, "shares_at_the_fermi_level_percent": {"Co 3d": 78, "Y 4d": 6, "Cu 3d": 1, "the rest": 14}, "states_at_the_fermi_level_per_eV_per_atom_of_its_element": {"Y 4d": 0.41, "Co 3d": 0.67, "Cu 3d": 0.088}}, "ground_state": {"method": "r²SCAN", "program": "our DFT code", "energy_above_hull_meV_per_atom": 29, "magnetic_order": "ferromagnetic"}, "notes_on_the_results": {"notes": ["Within 1.5 eV of the Fermi level the density of states, per eV and atom and averaged over about 0.1 eV, is highest (1.49) at the lower end of that range. Within 1.5 eV of the Fermi level it is lowest (0.57) at the upper end of that range."]}, "run_times": {"this_property": ["Our DFT code, r²SCAN single point with density of states (19 atoms, 6×6×6 k-mesh, 11×11×11 k-mesh for the density of states, spin-polarised): 1.7 min on 16 vCPUs (AMD EPYC)."]}}